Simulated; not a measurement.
{"property": "capture of carriers at a defect's level", "host": "bulk 2H-MoS₂", "formula": "MoS2", "space_group": "P6_3/mmc", "defect": "N on a site of S", "symbol": "N_S", "level": "(0/-1)", "series": ["Capture at the levels of N_S in bulk 2H-MoS₂", "Capture at the (0/-1) level of N_S in bulk 2H-MoS₂, alone and with a neighbouring defect", "Capture at the (0/-1) level of defects on a site of S in bulk 2H-MoS₂", "Capture at the (0/-1) level of N on an anion's site, in several hosts"], "method": "Every value is calculated by DFT, and not measured, in our plane-wave PAW DFT code. Each is under its method's name: the screened hybrid HSE06; DD-r²SCAN, which is r²SCAN with a share of 1/ε∞ = 0.084 of unscreened exact exchange; the middle-range hybrid HISS; or plain r²SCAN, whose gap is too narrow. The cell has 120 sites, on the measured lattice (Physical Review B 65, 0921051, 2002), with one mean-value k-point and smooth cutoffs centred on 480 eV (HSE06 and HISS) and 510 eV (DD-r²SCAN and r²SCAN). Each charge's start came from a search of many sites, shapes and spins in r²SCAN and HSE06, on an earlier build. HSE06 relaxed those starts. To find two states that a downhill path joins, one charge's structure is then given the other charge and relaxed. Each method relaxed both states at those spins, and followed each along the line through the minima, with closed shells kept unpolarised. Lower electronic states were searched for at both minima's structures, and not at the other points. The points take a looser SCF tolerance than the default, which moved a test's energy by under 0.2 meV. Where the carrier leaves its orbital on the defect, the difference of the two curves is extended as a straight line. Levels have Kumagai and Oba's correction (Phys. Rev. B 89, 195205), and count from that method's own band edges. The ions beyond the cell are added, as a second vibration that a point charge displaces, to the relaxation energies, Huang–Rhys factors, light, barriers and cross-sections. Cross-sections follow Alkauskas, Yan and Van de Walle (Phys. Rev. B 90, 075202), on each method's anharmonic curves. All take HSE06's electron–phonon coupling with the bands within 26 meV of the edge, uncorrected for the cell's charge, and a point charge's Sommerfeld factor at HSE06's harmonic mean mass. That analysis is by our own code. There is no spin–orbit coupling, dispersion term, vibrational entropy or narrowing of the gap by vibrations.", "lab_check": {"result": "This kind missed most of the marks that were set before it was compared with measurements. Only its levels passed. The figures are HSE06's, mostly for Si, Ge and GaN, and no gate oxide or silicon nitride was checked.", "levels": "Passed in HSE06 and DD-r²SCAN, and missed in the other two. 55 of 57 were found, and missed by 0.13 eV on average (10% of the gap), and by up to 0.67. DD-r²SCAN's missed by 0.13, HISS's by 0.18 and r²SCAN's by 0.28. Differences within a host missed by 0.14 eV, which is 90% of their mean size, though those over 0.2 eV had the right sign in 93% of pairs. The only three in oxides (Ga₂O₃ and ZnO) were all about 0.4 eV too shallow (34 to 71% of their depth). HSE06's gaps of GaN and AlN are 8% too narrow, and the other hybrids' 5 to 16% too wide. Oxides' gaps may be further off.", "relaxation_energies": "Missed. 20 were too large by 0.17 eV on average (53% of the measured mean), as an offset and not a factor, and the other hybrids' were larger still. In GaN about 0.07 eV of that comes from how the measured ones are defined. Changes within a host were good to 28%, and those over 0.1 eV had the right sign in 96% of pairs. Ten phonon energies were 37% too low, largely as they leave out the ions beyond the cell.", "light": "Missed. All 16 energies were too low, by 0.45 eV on average (17%; DD-r²SCAN's missed by 12% and HISS's by 11%) and by up to 1.3 in ZnO, though changes over 0.2 eV within a host all had the right sign. Ten widths in GaN were within 11% on average, but their order was unreliable.", "cross_sections": "Missed badly. 30 of 44 got a value. The 16 that release under three times their relaxation energy were off by a median factor of 10, and by up to 10⁵. The other 14 were off by a median factor of about 6,000, and by up to 10¹⁰ or more, nearly all too low, as were all 7 at attractive centres.", "barriers": "Missed. The cross-sections' own had a value for only 11, which missed by 0.02 eV on average, or as much as their size. Of the 16 classical barriers on the curves, 8 were under 0.1 eV, and the rest were 0.12 to 2.3 eV. So a high barrier or a small cross-section here doesn't show that the real capture is slow."}, "known_error": "A random sample, of 69 levels of 25 defects, was repeated in HSE06 in a cell about twice as large, at one k-point. In gaps over 2 eV the levels moved by 0.3% of the gap on average, the relaxation energies by 1.5% of their mean and the barriers by 5% of theirs. In narrower gaps those were 1.3%, 7% and 27%, the last mostly in a few cases. Cross-sections typically moved under twofold, but at worst by over 10⁵ (in Ge). By the later, fuller set of those repeats, about one in nine distances between the minima, and one in seven Huang–Rhys factors, moved by 10% or more. Searching 26 crossings in all coordinates changed their barriers by about 20% of their mean, and lowered 5 by over 0.1 eV. In a small cell, VASP's HSE06 repeated 172 sums of the two relaxation energies to 0.3% of their mean in the wider gaps, and to 0.5% in the narrower. In one more it ended in another electronic state, and was 55% higher. A barrier that rests on an extended curve is rough. Searching 61 defects again, with three times the random moves, found a lower state at 7 of their 183 stable charges (4%).", "definitions": "Q is the mass-weighted distance along the straight line from the higher charge's minimum (x = 0) to the lower's (x = 1). A charge's relaxation energy is its energy at the other's structure above its own minimum. Its phonon energy is from the cell's curvature along Q about that minimum, and its Huang–Rhys factor counts the phonons in its relaxation. A barrier on the curves is the least classical energy at which the two states meet, with the carrier at its band's edge. Tunnelling or a crossing off the line can make a real activation energy far lower, and a repulsive centre's field adds to it. Marcus's is (released − λ)²/4λ, for the mean relaxation energy λ, where the two are within twofold. A capture is inverted if it releases more than the final charge's relaxation energy. Light's energies are vertical ones, between the level and that band's edge. They're given where they lie in the gap and both charges keep the carrier on the defect, and don't show that it glows. A width is at half height, for a Gaussian. It takes one vibration along the line for all those in the cell, and so is narrower than they would give wherever soft and stiff ones both take part. A cross-section is for direct capture by many phonons alone, into one final structure, and is the coefficient over √(3kT/m), with the density-of-states mass. It leaves out capture through excited or hydrogen-like states, other vibrations, Auger capture and light, so a real one can be far larger. The carrier is taken to be in its band, though many oxides trap holes by themselves. A host's atom between the sites, with an empty site beside it, has sometimes just swung aside by about 1 Å, with its bonds whole. A small v is a vacancy.", "notes_with_values_in_HSE06_unless_they_name_another_method": ["Some of these results are doubtful; see the notes after them."], "band_gap_eV": {"HSE06": 1.34, "DD-r²SCAN": 1.37, "HISS": 1.33, "r²SCAN": 0.99}, "level_above_valence_band_eV": {"HSE06": 0.24, "DD-r²SCAN": 0.26, "HISS": 0.26, "r²SCAN": 0.12}, "distance_between_the_minima_u½Å": {"HSE06": 0.51, "DD-r²SCAN": 0.45, "HISS": 0.62, "r²SCAN": 0.38}, "longest_move_of_an_atom_Å": {"HSE06": 0.04, "DD-r²SCAN": 0.03, "HISS": 0.04, "r²SCAN": 0.03}, "states": [{"charge": 0, "net_spin_μB": 1, "structure_in_HSE06": "One N lies 0.59 Å from a 3-fold site of S, with 3 Mo at 1.99 to 2.00 Å.", "relaxation_energy_eV": {"HSE06": 0.03, "DD-r²SCAN": 0.02, "HISS": 0.04, "r²SCAN": 0.02}, "phonon_energy_meV": {"HSE06": 29, "DD-r²SCAN": 29, "HISS": 28, "r²SCAN": 28}, "Huang_Rhys_factor": {"HSE06": 0.94, "DD-r²SCAN": 0.7, "HISS": 1.3, "r²SCAN": 0.51}}, {"charge": -1, "net_spin_μB": 0, "structure_in_HSE06": "One N lies 0.55 Å from a 3-fold site of S, with 3 Mo at 2.01 Å.", "relaxation_energy_eV": {"HSE06": 0.03, "DD-r²SCAN": 0.02, "HISS": 0.04, "r²SCAN": 0.02}, "phonon_energy_meV": {"HSE06": 31, "DD-r²SCAN": 30, "HISS": 30, "r²SCAN": 30}, "Huang_Rhys_factor": {"HSE06": 1.0, "DD-r²SCAN": 0.73, "HISS": 1.4, "r²SCAN": 0.53}}], "electron_capture": {"reaction": "N_S(0) + e⁻ → N_S(-1)", "centre": "neutral", "energy_released_eV": {"HSE06": 1.1, "DD-r²SCAN": 1.11, "HISS": 1.06, "r²SCAN": 0.87}, "barrier_rests_on_an_extended_curve_in": "HSE06, DD-r²SCAN, HISS and r²SCAN", "barrier_on_the_curves_eV": {"HSE06": "over 2.5", "DD-r²SCAN": "over 2.5", "HISS": 2.05, "r²SCAN": "over 2.5"}, "Marcus's_barrier_eV": {"HSE06": "over 2.5", "DD-r²SCAN": "over 2.5", "HISS": "over 2.5", "r²SCAN": "over 2.5"}, "emitted_light_eV": {"HSE06": 1.06, "DD-r²SCAN": 1.08, "HISS": 1.02, "r²SCAN": 0.85}, "its_width_at_0_K_eV": {"HSE06": 0.08, "DD-r²SCAN": 0.06, "HISS": 0.09, "r²SCAN": 0.05}, "absorbed_light_that_frees_the_carrier_eV": {"HSE06": 1.12, "DD-r²SCAN": 1.13, "HISS": 1.1, "r²SCAN": 0.88}, "doubts_on_the_cross_section": "In HSE06 the capture releases over three times its relaxation energy, where one vibration gives far too little, and other routes usually take over.", "direct_multiphonon_cross_section_at_300_K_cm²": {"HSE06": "under 1e-24", "DD-r²SCAN": "under 1e-24", "HISS": "under 1e-24", "r²SCAN": "under 1e-24"}, "in_HSE06": {"coupling_eV_per_u½Å": 0.0026, "coupling_taken_at": "N_S(-1)", "Sommerfeld_factor_at_300_K": 1.0}}, "hole_capture": {"reaction": "N_S(-1) + h⁺ → N_S(0)", "centre": "attractive", "energy_released_eV": {"HSE06": 0.24, "DD-r²SCAN": 0.26, "HISS": 0.26, "r²SCAN": 0.12}, "barrier_rests_on_an_extended_curve_in": "HSE06, DD-r²SCAN, HISS and r²SCAN", "barrier_on_the_curves_eV": {"HSE06": 0.45, "DD-r²SCAN": 0.76, "HISS": 0.39, "r²SCAN": 0.29}, "Marcus's_barrier_eV": {"HSE06": 0.38, "DD-r²SCAN": 0.66, "HISS": 0.31, "r²SCAN": 0.19}, "emitted_light_eV": {"HSE06": 0.21, "DD-r²SCAN": 0.24, "HISS": 0.23, "r²SCAN": 0.11}, "its_width_at_0_K_eV": {"HSE06": 0.07, "DD-r²SCAN": 0.06, "HISS": 0.07, "r²SCAN": 0.05}, "absorbed_light_that_frees_the_carrier_eV": {"HSE06": 0.27, "DD-r²SCAN": 0.28, "HISS": 0.31, "r²SCAN": 0.14}, "no_cross_section": "No usable electron–phonon coupling was obtained."}, "agreement_between_methods": {"the_level_lies": {"in the gap's lower half": "HSE06, DD-r²SCAN, HISS and r²SCAN"}, "the_lower_barrier_on_the_curves_is": {"the hole's": "HSE06, DD-r²SCAN, HISS and r²SCAN"}, "the_electron's_capture_is": {"inverted": "HSE06, DD-r²SCAN, HISS and r²SCAN"}, "the_hole's_capture_is": {"inverted": "HSE06, DD-r²SCAN, HISS and r²SCAN"}, "range_of_λ_among_the_hybrids_as_percent_of_its_mean": 62}, "atoms_in_HSE06": {"orbital_that_takes_the_carrier": "By Löwdin's projections at x = 0.5 and one k-point, which can make like atoms differ, it has 17% on N1 (mostly p), and 17% on the half of the atoms that is furthest from the defect.", "bonds_and_near_distances_that_change_most_Å_from_0_to_-1": ["Mo1–N1 1.995 → 2.007", "Mo2–N1 1.995 → 2.008", "Mo3–N1 1.997 → 2.007", "Mo6–S5 2.404 → 2.414", "Mo5–S3 2.404 → 2.414", "Mo4–S2 2.404 → 2.413"], "columns": "atom | place at x = 0, in Å from the defect's middle | move to x = 1, in Å | moments at x = 0 and 1, in μB | Bader charges likewise", "nearest_atoms": ["N1 | 0.00 0.00 0.00 | 0.00 0.00 -0.04 | 0.24 0.00 | -1.14 -1.18", "Mo1 | -1.50 0.87 0.99 | 0.01 -0.01 0.01 | 0.03 0.00 | 1.46 1.46", "Mo2 | 1.50 0.87 0.99 | -0.01 -0.01 0.01 | 0.03 0.00 | 1.46 1.46", "Mo3 | 0.00 -1.73 0.99 | 0.00 0.01 0.00 | 0.03 0.00 | 1.46 1.46", "S1 | 0.00 0.00 2.66 | 0.00 0.00 0.00 | 0.01 0.00 | -0.62 -0.65", "S2 | -1.56 2.70 -0.57 | 0.00 -0.01 0.00 | 0.02 0.00 | -0.66 -0.68", "S3 | -1.56 -2.70 -0.57 | 0.01 0.00 0.00 | 0.02 0.00 | -0.66 -0.68", "S4 | 1.56 2.70 -0.57 | 0.00 -0.01 0.00 | 0.02 0.00 | -0.66 -0.68", "S5 | -3.12 0.00 -0.57 | 0.01 0.01 0.00 | 0.02 0.00 | -0.66 -0.68", "Mo4 | -3.16 3.65 0.94 | -0.01 0.00 0.00 | 0.06 0.00 | 1.32 1.30", "Mo5 | -1.58 -4.56 0.95 | 0.01 -0.01 0.00 | 0.06 0.00 | 1.32 1.30", "Mo6 | -4.75 0.91 0.94 | 0.00 0.01 0.00 | 0.06 0.00 | 1.32 1.30"]}, "curves_in_HSE06": {"columns": "x | Q in u½Å | the cell's energy in eV above its own minimum, of N_S(0) | of N_S(-1). Brackets mark a point that the curve leaves out, as one charge's electrons are changing their state there or before it, and a dash one that wasn't obtained.", "points": ["-9.93 | -5.09 | 2.592 | (3.559)", "-7.22 | -3.70 | 1.392 | 2.027", "-4.70 | -2.41 | 0.597 | 0.978", "-2.27 | -1.16 | 0.140 | 0.323", "0.00 | 0.00 | 0.000 | 0.030", "0.25 | 0.13 | 0.002 | 0.017", "0.50 | 0.26 | 0.007 | 0.008", "0.75 | 0.38 | 0.015 | 0.002", "1.00 | 0.51 | 0.027 | 0.000", "3.15 | 1.61 | (0.265) | 0.139", "5.47 | 2.80 | (0.793) | 0.598", "7.84 | 4.02 | (1.632) | 1.396", "10.36 | 5.31 | – | 2.593"]}, "host_crystal": {"primitive_cell_Å": ["3.1690 0.0000 0.0000", "-1.5845 2.7444 0.0000", "0.0000 0.0000 12.3240"], "supercell_matrix": [[4, 0, 0], [0, -1, -1], [3, 5, 0]], "nearest_image_Å": 12.7, "means_over_directions_in_r²SCAN": {"optical_permittivity": 11.87, "static_permittivity": 12.0, "mean_longitudinal_optical_phonon_meV": 49}, "masses_of_one_band_and_valley_in_HSE06": {"electron": {"density_of_states": 1.8, "harmonic_mean": 0.58}, "hole": {"density_of_states": 0.68, "harmonic_mean": 0.67}}}, "notes_on_the_results": {"notes_with_values_in_HSE06_unless_they_name_another_method": ["In r²SCAN the carrier's orbital reaches across much of the cell, so its values may depend on the cell's size."]}, "run_times": ["HSE06 relaxation and search for lower electronic states in our DFT code, 3 runs (120 atoms): 28 to 35 s each on one H100.", "HSE06 in our DFT code: both charges' relaxations, the points of both curves, and the searches for lower electronic states (120 atoms): 226 s on one H100.", "HSE06 relaxation of the perfect supercell, and band edges in the primitive cell, in our DFT code (120 atoms): 22 s on one H100.", "HSE06 electron–phonon couplings with the band edges in our DFT code (120 atoms): 132 s on one H100.", "DD-r²SCAN in our DFT code: both charges' relaxations, the points of both curves, and the searches for lower electronic states (120 atoms): 237 s on one H100.", "DD-r²SCAN relaxation of the perfect supercell, and band edges in the primitive cell, in our DFT code (120 atoms): 14 s on one H100.", "HISS in our DFT code: both charges' relaxations, the points of both curves, and the searches for lower electronic states (120 atoms): 250 s on one H100.", "HISS relaxation of the perfect supercell, and band edges in the primitive cell, in our DFT code (120 atoms): 25 s on one H100.", "r²SCAN in our DFT code: both charges' relaxations, the points of both curves, and the searches for lower electronic states (120 atoms): 945 s on 32 vCPUs (AMD EPYC 9755).", "r²SCAN relaxation of the perfect supercell, and band edges in the primitive cell, in our DFT code (120 atoms): 51 s on 32 vCPUs (Intel Xeon)."]}